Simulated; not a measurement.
{"formula": "Ba2HfRuO6", "space_group": "Fm-3m", "property": "magnetic moments under pressure", "method": {"name": "r²SCAN, from cells of slightly less and more volume with the shape and atoms relaxed, at 0 K", "program": "dft", "known_error": "In our tests of r²SCAN on three strongly magnetic metals, the net moment's fall with pressure was within 12% of the measured one in two of them, but three times too small in YFe₂, and in 29 crystals whose d ln m/d ln V was 1 or more, another meta-GGA found no magnetic order in half, and typically differed by a factor of two in the rest."}, "notes": ["The values leave out spin–orbit coupling.", "The remaining notes are on the crystal's structure and ground state.", "Without a U, r²SCAN can turn an insulating oxide or halide with moments into a metal.", "The magnetic orders were compared without spin–orbit coupling, which is strong on Ru, and can change which is lowest.", "r²SCAN can give a metal moments that are too large, or that the real one lacks, and can choose the wrong order."], "caution": "The crystal's structure or ground state is in some doubt; see the notes after the results.", "structure": {"cell": {"a": 8.171}, "sites": [["Ba", "8c", 0.25, 0.25, 0.25], ["Hf", "4a", 0, 0, 0], ["Ru", "4b", 0.5, 0.5, 0.5], ["O", "24e", 0.2543, 0, 0]], "relaxed_in": "r²SCAN", "starting_structure": "a calculated one from the Alexandria database"}, "values": {"log_moment_slope_with_log_volume": 0.1, "hydrostatic_bulk_modulus_GPa": 178}, "ground_state": {"method": "r²SCAN", "program": "dft", "energy_above_hull_meV_per_atom": 10, "magnetic_order": "ferromagnetic"}, "notes_on_the_results": {"notes": ["With 2% less and more volume (steps of 0.02 in ln V), and the shape and atoms relaxed, in the same magnetic order, the pressure changes by +3.73 and −3.40 GPa, which is a bulk modulus of 178 GPa.", "The integral of the spin density's size, which is 0.22 μB per atom, changes by −0.20% when squeezed and by +0.21% when stretched, so d ln m/d ln V is 0.10. The net moment doesn't change.", "The remaining notes are on the crystal's structure and ground state.", "The Ru ions lie on a symmetry axis and, by a rough count from the net moment, may have their d level partly filled. Uniform strains that split it led to no clearly lower state, but no run started from a Jahn–Teller distortion that alternates from ion to ion. So r²SCAN could have missed a gap that needs such a distortion, or an order of the orbitals or charges."]}, "run_times": {"this_property": ["r²SCAN relaxation in a fixed cell, 3 runs (10 atoms, 9×9×9 k-mesh, spin-polarised): from 9 s (1 step) to 14 s (3 steps) on 16 vCPUs, summing to 36 s."]}}